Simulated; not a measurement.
{"formula": "Sr3Fe3NbSi2O14", "space_group": "P321", "property": "phonon spectrum", "method": {"name": "harmonic phonons by finite displacements in r²SCAN+U", "program": "The DFT code for the forces and phonopy 4.13 for the interpolation, with our own scripts for the force constants and sums", "known_error": "In our tests of r²SCAN on magnetic insulators, mostly with a U, the highest optical frequency at Γ, without any longitudinal shift, was typically 1% from the measured one and at worst 35% (17 crystals), and the entropy, which lacks the spins' part, up to 22% too low (4)."}, "notes": ["The force constants are from frozen waves at 6 distinct wavevectors, on a superlattice that is at least 10 Å across. One 10.5 Å across wasn't run, since it might have passed our limits on one calculation's memory, time or number of runs.", "Its magnetic state has less symmetry than its space group, as has any distortion that comes with it, which can split modes, and where it makes two kinds of one named point, the softer is listed.", "The LO–TO splitting is from Born charges and ε∞ found by perturbation theory with PBEsol+U, on the crystal as relaxed in PBEsol+U, with a U of 3.5 eV on Fe, so the longitudinal modes and the highest frequency are less sure than the rest.", "The optical frequencies at Γ are without the shift of the longitudinal modes.", "The sums over the modes are given whether or not the crystal survives to each temperature, and leave out anharmonicity, thermal expansion and the spins' part.", "The forces are those of its calculated ferrimagnetic order at 0 K.", "An instability between the calculated wavevectors could be missed, as could a weak one to a uniform strain.", "The Debye temperature is that of a Debye spectrum with the same mean frequency, and can lie far from the usual one, which rests on the sound waves.", "The dispersion's lines are in the reciprocal axes of the conventional cell, and run from Γ up to the wave that doubles the primitive cell. A point with * is interpolated, which is least sure for the lowest branches, and can make a real mode imaginary. At ζ = 0 the longitudinal modes have their shift for that direction. The moments make some equivalent directions unlike. Each line is only one of those, and its indices don't say which.", "The remaining notes are on the crystal's structure and ground state.", "In our tests on oxides, the gap in r²SCAN with a U missed measured ones by 0.5 eV on average, and was about as often too wide as too narrow.", "r²SCAN+U can choose the wrong magnetic order, or give one to a crystal that really has none."], "caution": "The crystal's structure or ground state is in some doubt; see the notes after the results.", "structure": {"cell": {"a": 8.321, "c": 5.141}, "sites": [["Sr", "3e", 0.4302, 0, 0], ["Fe", "3f", 0.7519, 0, 0.5], ["Nb", "1a", 0, 0, 0], ["Si", "2d", "1/3", "2/3", 0.4605], ["O", "2d", "1/3", "2/3", 0.7718], ["O", "6g", 0.0842, 0.2188, 0.7689], ["O", "6g", 0.1669, 0.6923, 0.3289]], "relaxed_in": "r²SCAN+U (U = 2.5 eV on Fe)", "starting_structure": "a calculated one from the Materials Cloud three-dimensional crystals database, as copied in the data set Massive Atomic Diversity"}, "values": {"has_imaginary_modes": false, "highest_frequency_cm-1": 1017, "optical_frequencies_at_gamma_cm-1": [43, 75, 84, 85, 95, 96, 115, 115, 124, 125, 135, 136, 143, 151, 151, 181, 181, 182, 190, 190, 192, 230, 233, 233, 246, 250, 253, 254, 281, 281, 300, 300, 305, 324, 324, 344, 423, 424, 438, 439, 470, 470, 499, 506, 506, 536, 537, 543, 551, 579, 580, 588, 592, 607, 610, 640, 641, 768, 844, 845, 873, 878, 901, 903, 979, 986], "highest_longitudinal_frequency_at_gamma_cm-1": 1007, "frequencies_at_zone_boundary_cm-1": {"M": [36, 51, 53, 59, 75, 80, 84, 91, 101, 109, 115, 119, 130, 135, 136, 153, 155, 161, 169, 176, 185, 189, 196, 207, 225, 226, 234, 242, 248, 263, 271, 284, 286, 293, 298, 302, 318, 322, 345, 426, 428, 431, 460, 471, 474, 503, 529, 529, 540, 545, 545, 562, 564, 571, 586, 588, 609, 637, 646, 653, 768, 844, 875, 876, 879, 897, 948, 982, 983], "L": [60, 64, 85, 88, 88, 98, 100, 104, 107, 109, 110, 122, 128, 136, 139, 153, 158, 165, 171, 172, 178, 181, 186, 193, 196, 198, 216, 221, 233, 250, 265, 269, 294, 296, 308, 317, 332, 336, 368, 427, 438, 443, 446, 461, 475, 498, 506, 509, 541, 541, 544, 545, 560, 579, 581, 603, 606, 632, 659, 673, 786, 847, 866, 874, 880, 889, 909, 1000, 1007], "A": [75, 75, 86, 87, 88, 88, 98, 100, 106, 106, 119, 123, 124, 131, 137, 137, 161, 162, 163, 164, 176, 176, 191, 196, 196, 210, 225, 225, 231, 251, 255, 277, 290, 290, 323, 324, 327, 328, 376, 430, 430, 437, 438, 479, 480, 496, 498, 499, 542, 542, 546, 553, 553, 564, 592, 593, 613, 654, 657, 685, 789, 846, 847, 875, 881, 895, 896, 997, 1017]}, "dispersion_cm-1": {"(ζ, 0, 0)": {"ζ = 0": [0, 0, 0, 43, 75, 85, 90, 95, 97, 115, 117, 123, 125, 135, 136, 143, 151, 157, 181, 181, 190, 190, 191, 208, 230, 233, 235, 246, 252, 253, 255, 281, 284, 300, 302, 305, 324, 328, 344, 423, 438, 439, 458, 470, 472, 499, 506, 534, 537, 537, 543, 551, 579, 580, 588, 592, 610, 639, 641, 652, 768, 845, 871, 873, 878, 903, 942, 979, 986], "ζ = 1/4*": [29, 32, 50, 56, 65, 82, 84, 92, 102, 109, 115, 121, 129, 132, 139, 145, 159, 160, 171, 181, 186, 189, 199, 213, 223, 229, 235, 242, 245, 252, 268, 284, 287, 299, 301, 306, 317, 324, 345, 425, 433, 434, 460, 471, 472, 502, 513, 533, 538, 543, 545, 554, 574, 576, 587, 590, 610, 638, 642, 652, 768, 844, 874, 874, 878, 901, 945, 980, 985], "ζ = 1/2": [39, 51, 52, 60, 75, 80, 82, 92, 101, 110, 114, 119, 131, 134, 137, 154, 155, 161, 169, 176, 186, 189, 195, 207, 225, 226, 235, 242, 247, 267, 270, 283, 286, 294, 296, 301, 318, 322, 345, 426, 428, 431, 461, 472, 473, 503, 528, 529, 541, 545, 546, 561, 565, 571, 586, 588, 611, 638, 646, 650, 768, 844, 875, 876, 878, 899, 948, 982, 983]}, "(ζ, ζ, 0)": {"ζ = 0": [0, 0, 0, 43, 75, 84, 91, 95, 97, 115, 117, 123, 125, 135, 136, 143, 151, 157, 181, 181, 190, 191, 191, 209, 231, 233, 235, 246, 253, 253, 254, 281, 284, 300, 302, 305, 324, 328, 344, 424, 438, 439, 458, 470, 471, 499, 506, 534, 537, 537, 543, 551, 579, 580, 588, 592, 611, 639, 640, 651, 768, 845, 871, 873, 878, 903, 942, 979, 986], "ζ = 1/3*": [33, 36, 37, 68, 80, 81, 96, 97, 99, 116, 116, 122, 124, 138, 140, 140, 151, 163, 163, 181, 182, 187, 199, 200, 229, 233, 234, 249, 251, 268, 269, 281, 285, 287, 288, 304, 320, 321, 346, 427, 429, 430, 461, 472, 473, 504, 532, 533, 539, 546, 548, 560, 561, 570, 587, 587, 623, 625, 647, 648, 768, 841, 875, 875, 892, 894, 945, 982, 983], "ζ = 1/2": [36, 51, 53, 59, 75, 80, 84, 91, 101, 109, 115, 119, 130, 135, 136, 153, 155, 161, 169, 176, 185, 189, 196, 207, 225, 226, 234, 242, 248, 263, 271, 284, 286, 293, 298, 302, 318, 322, 345, 426, 428, 431, 460, 471, 474, 503, 529, 529, 540, 545, 545, 562, 564, 571, 586, 588, 609, 637, 646, 653, 768, 844, 875, 876, 879, 897, 948, 982, 983]}, "(0, 0, ζ)": {"ζ = 0": [0, 0, 0, 73, 84, 85, 86, 95, 96, 115, 115, 123, 127, 135, 136, 151, 151, 154, 181, 181, 182, 190, 191, 192, 230, 233, 233, 246, 250, 254, 273, 281, 281, 300, 300, 324, 324, 338, 344, 423, 424, 438, 439, 470, 470, 506, 506, 522, 536, 537, 551, 579, 580, 580, 592, 607, 611, 640, 641, 686, 768, 844, 845, 875, 878, 901, 903, 986, 1007], "ζ = 1/4*": [47, 48, 79, 81, 89, 91, 93, 96, 109, 114, 118, 122, 123, 125, 139, 148, 153, 154, 164, 166, 180, 184, 185, 198, 209, 221, 230, 234, 239, 245, 272, 284, 293, 302, 308, 319, 323, 329, 367, 424, 431, 437, 440, 473, 484, 496, 505, 507, 537, 540, 549, 561, 568, 572, 584, 605, 608, 648, 656, 684, 779, 845, 846, 875, 880, 898, 900, 992, 1012], "ζ = 1/2": [75, 75, 86, 87, 88, 88, 98, 100, 106, 106, 119, 123, 124, 131, 137, 137, 161, 162, 163, 164, 176, 176, 191, 196, 196, 210, 225, 225, 231, 251, 255, 277, 290, 290, 323, 324, 327, 328, 376, 430, 430, 437, 438, 479, 480, 496, 498, 499, 542, 542, 546, 553, 553, 564, 592, 593, 613, 654, 657, 685, 789, 846, 847, 875, 881, 895, 896, 997, 1017]}}, "density_of_states": {"bin_width_cm-1": 100, "percent_of_modes": [11, 23, 15, 7, 9, 15, 6, 1, 7, 4, 1]}, "mean_frequency_cm-1": 384, "mean_frequency_by_element_cm-1": {"Sr": 128, "Fe": 266, "Nb": 235, "Si": 576, "O": 447}, "debye_temperature_of_the_mean_frequency_K": 737, "widest_gap_cm-1": 82, "branch_groups": [{"branches": 38, "range_cm-1": [0, 338], "kinetic_energy_percent": {"O": 47, "Sr": 24, "Fe": 19}}, {"branches": 1, "range_cm-1": [344, 376], "kinetic_energy_percent": {"O": 60, "Fe": 23, "Nb": 13}}, {"branches": 6, "range_cm-1": [423, 485], "kinetic_energy_percent": {"O": 88}}, {"branches": 15, "range_cm-1": [495, 686], "kinetic_energy_percent": {"O": 79}}, {"branches": 1, "range_cm-1": [768, 789], "kinetic_energy_percent": {"O": 94}}, {"branches": 6, "range_cm-1": [841, 948], "kinetic_energy_percent": {"O": 75, "Si": 24}}, {"branches": 2, "range_cm-1": [979, 1017], "kinetic_energy_percent": {"O": 55, "Si": 45}}], "zero_point_energy_meV_per_atom": 71.4, "vibrational_free_energy_meV_per_atom": {"50 K": 71, "100 K": 69, "200 K": 59, "298 K": 41, "600 K": -48, "1000 K": -220}, "vibrational_entropy_J_per_K_mol_atoms": {"50 K": 1.8, "100 K": 6.0, "200 K": 14.0, "298 K": 20.6, "600 K": 35.1, "1000 K": 47.1}, "isochoric_heat_capacity_J_per_K_mol_atoms": {"50 K": 3.7, "100 K": 8.6, "200 K": 14.7, "298 K": 18.4, "600 K": 22.7, "1000 K": 24.1}, "isochoric_specific_heat_at_298_K_J_per_g_K": 0.526, "mean_on_site_force_constant_N_per_m": {"Sr": 104, "Fe": 329, "Nb": 439, "Si": 715, "O": 249}, "rms_displacement_along_one_axis_at_298_K_Å": {"Sr": 0.096, "Fe": 0.087, "Nb": 0.085, "Si": 0.083, "O": 0.113}, "rms_displacement_along_one_axis_at_0_K_Å": {"Sr": 0.042, "Fe": 0.042, "Nb": 0.036, "Si": 0.044, "O": 0.062}, "rms_displacement_by_axis_at_298_K_Å": {"Sr": {"c": 0.091, "perpendicular to c": 0.098}, "Fe": {"c": 0.083, "perpendicular to c": 0.089}, "Nb": {"c": 0.071, "perpendicular to c": 0.092}, "Si": {"c": 0.079, "perpendicular to c": 0.085}, "O": {"c": 0.106, "perpendicular to c": 0.116}}}, "ground_state": {"method": "r²SCAN+U", "program": "dft", "energy_above_hull_meV_per_atom": 13, "magnetic_order": "ferrimagnetic", "kind_of_order_is_decided_in_this_method": false}, "notes_on_the_results": {"notes": ["The zone's boundary is listed only where a wave doubles the cell. The softest mode there has 66% of its kinetic energy on O, 13% on Nb and 11% on Fe. O moves furthest.", "The remaining notes are on the crystal's structure and ground state.", "The magnetic order is undecided, since most of the net moment is that of Fe spins, alone or in chains or layers, on which the other spins' couplings largely cancel, and no order was obtained that differs only in that these alternate.", "A non-collinear magnetic order, of which none was calculated, is likely to be lower.", "In its magnetic order, a distortion shifts atoms by up to 0.02 Å, which is averaged out in the structure that is given."]}, "run_times": {"this_property": ["r²SCAN+U single point, 317 runs (spin-polarised): from 23 s (23 atoms, 64 k-points) to 2.2 min (46 atoms, 32 k-points) on 16 vCPUs, summing to 5.8 h.", "PBEsol+U single point (23 atoms, 32 k-points, spin-polarised): 29 s on 4 vCPUs (AMD EPYC).", "PBEsol+U single point (23 atoms, 120 k-points, spin-polarised): 28 s on 16 vCPUs (AMD EPYC).", "PBEsol+U relaxation (23 atoms, 32 k-points, spin-polarised, 6 steps): 19 s on 16 vCPUs (AMD EPYC).", "PBEsol+U single point with band energies, 2 runs (23 atoms, 120 k-points, spin-polarised): 29 s (bands at 33 k-points) and 49 s (bands at 89 k-points) on 16 vCPUs (AMD EPYC).", "PBEsol+U DFPT permittivity and Born charges with their ground state (23 atoms, 48 k-points, 360-point k-mesh for the field's response in a reduced basis, spin-polarised): 9.3 min on 32 vCPUs (AMD EPYC).", "phonopy, phonon spectrum and thermal properties from given force constants (23 atoms): 29 s on 4 vCPUs (Intel Xeon).", "phonopy, phonon density of states from given force constants (23 atoms): 11 s on 4 vCPUs (Intel Xeon).", "phonopy, phonon dispersion from given force constants (23 atoms): 2 s on 4 vCPUs (Intel Xeon).", "Together these used 98 vCPU-hours."]}}